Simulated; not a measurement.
{"formula": "CsLaSnI6", "space_group": "P312", "property": "relaxed structure and formation energy", "method": {"name": "r²SCAN+rVV10", "program": "our DFT code"}, "notes": ["A learned potential took the relaxation's first steps, and DFT finished it. No distortion of lower symmetry was looked for, except any that an order of spins or orbitals brings, so the crystal may be unstable against one.", "The values with spin–orbit coupling rest on a further run, with no atom moved. All the others leave it out. In our tests on six compounds, our DFT code and VASP differed by 0.01 eV per atom on average in the coupling's effect on the formation energy.", "The hull is built from a list of measured and predicted phases of these elements, in the same method. Most of those were relaxed by a learned potential and then loosely by DFT, which in a few left the potential's cell as it was.", "Our list of phases has no other structure of this formula, so none was compared.", "The gap of a halide in r²SCAN+rVV10 is typically 25 to 35% too narrow, by our tests.", "With spin–orbit coupling a gap in r²SCAN+rVV10 is usually too narrow, so it needn't be nearer the real one than the gap without."], "values": {"formation_energy_eV_per_atom": -1.316, "energy_above_hull_meV_per_atom": 66, "cohesive_energy_eV_per_atom": 3.23, "band_gap_eV": 2.87, "gap_is_direct": true, "least_direct_gap_eV": 2.87, "density_g_per_cm3": 4.17, "volume_Å3_per_atom": 50.94, "magnetic_order": "none", "formation_energy_with_spin_orbit_eV_per_atom": -1.299, "band_gap_with_spin_orbit_eV": 2.71, "least_direct_gap_with_spin_orbit_eV": 2.71, "dimensions_of_bonding": 3, "is_polar": false, "nearest_neighbours_Å": {"La–I": 3.17, "Sn–I": 3.17, "Cs–I": 3.77}, "neighbours": {"Cs": "6 I at 3.77 Å [CsI₆ octahedron, angles 86 to 94°]", "La": "6 I at 3.17 Å [LaI₆ octahedron, angles 83 to 101°]", "Sn": "6 I at 3.17 Å [SnI₆ octahedron, angles 83 to 101°]", "I": "1 Sn at 3.17 Å, 1 La at 3.17 Å and 1 Cs at 3.77 Å"}, "lowest_mixture_of_other_formulas": [{"formula": "CsSnI3", "space_group": "Pnma", "share_of_atoms": 0.556, "formation_energy_eV_per_atom": -1.071, "structure_is_from": "the Materials Project"}, {"formula": "LaI3", "space_group": "Cmcm", "share_of_atoms": 0.444, "formation_energy_eV_per_atom": -1.773, "structure_is_from": "the Materials Project"}], "energy_above_that_mixture_meV_per_atom": 66}, "structure": {"cell": {"a": 8.246, "c": 7.785}, "sites": [["Cs", "1a", 0, 0, 0], ["La", "1d", "1/3", "2/3", 0.5], ["Sn", "1f", "2/3", "1/3", 0.5], ["I", "6l", -0.0007, 0.3846, 0.2604]], "relaxed_in": "r²SCAN+rVV10", "before_relaxation": {"source": "a calculated one from the Alexandria database", "space_group": "P312", "cell": {"a": 8.305, "c": 8.448}, "sites": [["Cs", "1a", 0, 0, 0], ["La", "1d", "1/3", "2/3", 0.5], ["Sn", "1f", "2/3", "1/3", 0.5], ["I", "6l", 0.0017, 0.3769, 0.2815]]}}, "notes_on_the_results": {"notes": ["Through its 6 I, La shares edges with 3 Sn. Through its 6 I, Sn shares edges with 3 La. That count leaves out Cs.", "The formation energy is relative to bcc Cs, double hcp La, grey Sn and solid I₂.", "No moments survive from a start with parallel spins.", "The band gap is direct, at a point near k = (0.67, −0.33, 0.3). Here k is in the reciprocal axes of the conventional cell."], "on_the_method": {"known_error": "On compounds with a large volume per atom in our tests, it missed measured formation enthalpies by 0.06 eV per atom and volumes by 1.7% on average. Its competing phases and elements may have used any of our builds. Put on one zero, their energies agreed within 0.13 meV per atom in nine of ten, but about one magnetic run in fifty ended in another state."}}, "run_times": {"relaxation_and_ground_state": ["The learned potential PET-MAD, first guess at the structure, which DFT may not use (9 atoms): 8 s on 4 vCPUs (AMD EPYC).", "Our DFT code, r²SCAN+rVV10 single point, 2 runs (9 atoms, 3×3×3 k-mesh): 17 s and 27 s (spin-polarised) on 4 vCPUs (Intel Xeon).", "Our DFT code, r²SCAN+rVV10 relaxation, 2 runs (9 atoms, 3×3×3 k-mesh): 22 s (2 steps) and 68 s (7 steps) on 4 vCPUs (Intel Xeon).", "Our DFT code, r²SCAN+rVV10 relaxation (9 atoms, 96 k-points, 2 steps): 12 s on 16 vCPUs (Intel Xeon).", "Our DFT code, r²SCAN+rVV10 single point with band energies (9 atoms, 3×3×3 k-mesh, bands at 39 k-points): 6 s on 16 vCPUs (AMD EPYC).", "Our DFT code, r²SCAN+rVV10 single point with band energies, 2 runs (9 atoms, 3×3×3 k-mesh): 55 s (bands at 25 k-points) and 63 s (bands at 33 k-points) on 4 vCPUs (Intel Xeon).", "Our DFT code, r²SCAN+rVV10+SOC single point with band energies, 2 runs (9 atoms, 3×3×3 k-mesh): 10 s (with a search for the band edges over many further k-points) and 29 s (bands at 12 k-points) on 16 vCPUs.", "Together these used 33 vCPU-minutes."]}}